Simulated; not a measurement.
{"formula": "Sr3RhP2", "space_group": "Pnma", "property": "Bader charges", "method": {"name": "r²SCAN+rVV10, with Bader's analysis of the density", "program": "our DFT code", "known_error": "In our tests on over 100 crystals, our DFT code's and VASP's mean charges of an element differed by 0.01 e in the median, and by about 0.3 e at most, in perchlorates, where our DFT code's match a calculation with all the electrons."}, "notes": ["Sites are numbered by element in the order of the structure's list, and are given only where an element's atoms differ by 0.05 e or more.", "A Bader charge is not an oxidation state: in a salt it's usually smaller, and in an alloy it also counts how the atoms share the space.", "Our own script averages the atoms' charges, and gives any maximum of the density on a bond between two like atoms of a non-metal or metalloid to those atoms.", "Electrons between the atoms, as in an electride, count as an atom's unless the density has a maximum there."], "structure": {"cell": {"a": 11.822, "b": 4.242, "c": 12.234}, "sites": [["Sr", "4c", 0.0634, 0.25, 0.1199], ["Sr", "4c", 0.2025, 0.25, 0.8006], ["Sr", "4c", 0.3815, 0.25, 0.0508], ["Rh", "4c", 0.1266, 0.25, 0.3589], ["P", "4c", 0.2995, 0.25, 0.4795], ["P", "4c", 0.4665, 0.25, 0.8129]], "relaxed_in": "r²SCAN+rVV10", "starting_structure": "a calculated one from the Alexandria database"}, "values": {"mean_charges_e": {"Sr": 1.33, "Rh": -0.8, "P": -1.59}, "charges_of_unlike_sites_e": {"P1": -1.77, "P2": -1.4}, "mean_basin_volumes_Å3": {"Sr": 20.5, "Rh": 24.6, "P": 33.6}}, "ground_state": {"method": "r²SCAN+rVV10", "program": "our DFT code", "energy_above_hull_meV_per_atom": 82, "magnetic_order": "none"}, "run_times": {"this_property": ["Our DFT code, r²SCAN+rVV10 single point with Bader charges (24 atoms, 144 k-points): 55 s on 16 vCPUs (Intel Xeon)."]}}